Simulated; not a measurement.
{"material": "amorphous P₁₃Se₈₇", "nominal_atomic_percent": {"P": 13.0, "Se": 87.0}, "how_its_cells_were_made": "A learned potential (a NEP) cooled 6 melts of about 100 atoms (starting temperature 1200 K) at 0.7 K/ps, under 0.3 GPa, and another, PET-MAD, annealed them. VASP, in r²SCAN+rVV10 without spin, then relaxed each glass's atoms and volume at 0 K. The melts were cooled under a load, which was chosen to bring six trial glasses near their measured densities. So fast a quench leaves more disorder than a real glass has, and the composition may really crystallise or unmix.", "cell": "Number 5 of 6. One cell's values scatter about the glass's.", "atoms_in_the_cell": {"P": 14, "Se": 89}, "structure": {"method": "A learned potential's quench, last relaxed in r²SCAN+rVV10 by our DFT code.", "cubic_cell_side_angstrom": 14.548, "positions_angstrom": {"P": [[11.43, 6.47, 12.85], [5.92, 8.11, 13.04], [3.8, 4.38, 1.77], [8.52, 5.31, 4.17], [7.43, 11.91, 1.27], [5.79, 0.15, 2.24], [3.71, 5.96, 12.5], [6.36, 13.29, 5.58], [5.05, 5.27, 7.36], [2.81, 11.11, 2.8], [2.18, 1.11, 11.76], [3.24, 3.85, 9.75], [5.76, 9.0, 1.83], [7.81, 0.38, 8.02]], "Se": [[8.79, 9.25, 8.27], [6.82, 6.76, 4.75], [11.2, 3.19, 7.2], [11.72, 12.51, 5.73], [9.7, 5.76, 9.84], [8.26, 5.29, 11.65], [12.4, 8.47, 1.24], [1.74, 5.08, 0.99], [9.94, 1.82, 5.75], [7.14, 6.11, 7.08], [10.13, 7.85, 6.72], [2.62, 6.87, 14.3], [12.02, 1.67, 8.76], [0.08, 7.41, 9.7], [2.0, 10.69, 0.69], [12.36, 1.35, 12.38], [13.35, 5.66, 13.18], [13.61, 13.41, 2.94], [4.57, 3.24, 14.48], [5.23, 11.28, 5.35], [2.4, 5.3, 4.72], [9.47, 11.55, 0.32], [2.01, 5.2, 11.18], [11.02, 14.12, 13.18], [3.16, 2.39, 2.68], [10.78, 12.36, 7.87], [6.37, 10.86, 10.66], [7.69, 1.93, 6.33], [5.22, 8.69, 7.79], [11.04, 11.66, 2.13], [12.38, 10.29, 5.28], [6.28, 6.93, 1.78], [4.02, 8.12, 11.77], [14.29, 13.64, 7.31], [7.47, 12.21, 12.38], [6.79, 4.09, 14.39], [0.72, 1.6, 10.12], [1.76, 0.01, 8.47], [6.49, 14.27, 12.6], [8.72, 11.31, 7.32], [7.95, 13.77, 2.43], [8.71, 2.37, 2.58], [0.21, 1.18, 0.16], [7.4, 8.94, 11.51], [3.32, 11.69, 6.6], [7.04, 3.67, 3.49], [3.79, 10.3, 8.58], [11.67, 5.75, 2.69], [2.53, 12.92, 9.86], [14.05, 0.95, 5.94], [10.75, 8.27, 14.1], [4.75, 13.05, 1.15], [4.45, 3.54, 6.34], [0.71, 6.68, 3.73], [12.36, 2.41, 3.35], [8.19, 1.02, 11.52], [0.62, 0.22, 3.93], [12.89, 10.76, 1.02], [5.22, 5.01, 9.64], [0.11, 8.3, 11.88], [3.73, 8.96, 2.88], [5.53, 9.96, 14.32], [12.53, 3.94, 1.5], [5.71, 13.94, 7.68], [10.79, 7.54, 10.9], [12.41, 10.87, 11.73], [1.45, 3.22, 4.13], [13.17, 8.94, 8.64], [10.0, 4.69, 13.13], [1.42, 10.27, 11.78], [14.43, 11.84, 10.78], [5.02, 0.2, 4.46], [0.1, 10.67, 8.31], [1.23, 9.52, 5.9], [11.67, 0.39, 2.53], [3.67, 7.02, 6.95], [2.27, 14.54, 0.86], [9.34, 6.19, 2.23], [4.1, 2.19, 11.08], [10.37, 9.11, 4.83], [7.33, 1.97, 9.56], [8.1, 2.23, 0.2], [0.77, 10.4, 3.72], [11.15, 2.61, 10.84], [1.16, 12.72, 14.31], [10.94, 12.63, 11.35], [1.13, 2.66, 13.13], [7.31, 10.25, 2.91], [14.29, 7.59, 5.65]]}}, "density": {"method": "The volume that VASP's r²SCAN+rVV10 gave after the learned potential's quench.", "known_error": "It was about 4% under the measured density in 32 chalcogenide glasses and films.", "g_per_cm3": 4.02}, "thermal_conductivity": {"method": "Calculated by the harmonic theory of Allen and Feldman, in r²SCAN+rVV10 without spin, by our plane-wave PAW DFT code. That relaxed the cell's atoms again at its volume, to 0.003 eV/Å, and found its force constants by perturbation theory, at 300 eV and Γ. They were interpolated to 4×4×4 wavevectors, with the long-ranged forces of the Born charges. A mode's diffusivity sums its couplings to the others by the heat flux, and we gave that sum's delta function a Gaussian's standard deviation of 0.37 meV, which is four spacings of the lower half of the modes. The modes have Bose–Einstein statistics, and the structure is frozen at every temperature. Anharmonicity, the long free paths of sound waves, any electrons' heat and a film's interfaces are left out.", "known_error": "It usually reads low, and it failed its check on changes. For about 35 chalcogenide glasses and films at room temperature, it gave a median of about 0.75 of the measured value, and 0.6 to 1.15 for eight in ten. Most bulk selenides read about 0.7, as did Ge₂Sb₂Te₅, the best-measured film, while one laboratory's films and two Te-rich glasses mostly read high. It followed the changes among bulk Ge–Ga–Se glasses, but among like tellurides it did worse than assuming none. Other temperatures are unchecked, and many such glasses soften or crystallise below 600 K.", "at_300_k_w_per_m_k": 0.148, "along_x_y_and_z_at_300_k_w_per_m_k": [0.126, 0.163, 0.153], "by_temperature_w_per_m_k": {"100 K": 0.137, "150 K": 0.143, "200 K": 0.146, "250 K": 0.147, "300 K": 0.148, "400 K": 0.148, "500 K": 0.149, "600 K": 0.149}}, "dielectric_response": {"method": "Perturbation theory in r²SCAN+rVV10 by our DFT code, on one shifted k-point, with the ions' part from the harmonic modes at Γ. One soft mode can dominate that part in a cell.", "known_error": "These weren't checked against measurements, and defect levels in a quenched cell's gap can inflate them. In 99 chalcogenide cells the electronic constant was a median 6% above that of a method in VASP, and the static one 9%. In this cell, the program warned that the k-points may be too few for this response.", "electronic_dielectric_constant": 8.18, "static_dielectric_constant": 13.1, "mean_born_charges_e": {"P": 1.57, "Se": -0.25}}, "run_times": ["r²SCAN+rVV10 relaxation, perturbation theory with a field and Allen–Feldman sums in our DFT code (103 atoms): 1,335 s on 16 vCPUs (AMD EPYC)."]}